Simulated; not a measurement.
{"formula": "LaMg2Ni9", "space_group": "R-3m", "property": "optical response and colour of a metal", "method": {"name": "r²SCAN", "program": "dft", "known_error": "In our tests on 21 metals, its reflectance near 633 nm missed the measured one by 4 percentage points in the median, but by 19 to 28 in copper, TiN and AuAl₂, and in an earlier test by 38 in VN."}, "notes": ["The spectrum is that of independent particles, without local fields or spin–orbit coupling. The free electrons' damping isn't calculated, but taken as 0.1 eV. The transitions between bands are smeared by 0.1 eV, and their lifetimes, which would smooth peaks and dips, are left out.", "A reflectance is a flat surface's at normal incidence, and the colour is that of its mirror reflection in daylight. They and ε are means over polarisations. The film is free-standing and has that mean ε, and the sunlight is AM1.5G. The sphere is far smaller than the wavelength, and a value for a range is a mean over photon energy.", "These are the figures of the magnetic order that is given, and can change much with that order. The plasma energy and colour can be far off if the moments are false. r²SCAN misplaces the f levels of La, so the transitions from or to them are unreliable.", "The lowest plasmon is taken as the first energy at which ε₁ rises through zero with an ε₂ under 2, or under 5 if that zero is sharp. The strongest peak of energy loss can lie far higher. Over 8 eV ε₁ often grazes zero, so the plasmon can be many eV wide, and another zero could have counted. Its energy hasn't been tested against measurement."], "caution": "The crystal's structure or ground state is in some doubt; see the notes after the results.", "structure": {"cell": {"a": 4.866, "c": 23.522}, "sites": [["La", "3a", 0, 0, 0], ["Mg", "6c", 0, 0, 0.1451], ["Ni", "3b", 0, 0, 0.5], ["Ni", "6c", 0, 0, 0.3337], ["Ni", "18h", 0.1652, 0.8348, 0.248]], "relaxed_in": "r²SCAN", "starting_structure": "a measured one from the Crystallography Open Database"}, "values": {"unscreened_plasma_energy_of_free_electrons_eV": 3.1, "least_unscreened_plasma_energy_over_polarisations_eV": 2.75, "polarisation_of_plasmon_and_onset": "across c", "lowest_plasmon_eV": 11.54, "interband_onset_eV": null, "reflectance_percent": {"450 nm": 58, "550 nm": 63, "633 nm": 63, "650 nm": 63}, "permittivity_at_633_nm": {"ε1": -7.8, "ε2": 23}, "interband_ε2": {"0.5 eV": 101, "0.75 eV": 70, "1 eV": 49, "1.25 eV": 41, "1.5 eV": 30, "2 eV": 22, "3 eV": 10, "5 eV": 8.5}, "plasmonic_quality_−ε1/ε2_at_633_nm": 0.34, "colour_CIELAB": {"L*": 83, "a*": -1, "b*": 3, "C*": 4}, "sunlight_absorbed_by_an_opaque_piece_percent": 35, "daylight_through_a_10_nm_film_percent": 21, "width_of_hyperbolic_range_eV": 0.0, "absorption_of_a_small_sphere_in_water_um2_per_um3": {"400 to 700 nm": 17, "700 to 1350 nm": 4.0}, "mean_interband_ε2_from_800_to_2500_nm": 55}, "ground_state": {"method": "r²SCAN", "program": "dft", "energy_above_hull_meV_per_atom": 8, "magnetic_order": "ferromagnetic"}, "notes_on_the_results": {"notes": ["The free electrons' plasma energy is 3.10 eV (3.3 across c and 2.8 along c). The plasmon is given for light polarised across c, where the crystal conducts best. With the transitions between bands, the lowest plasmon lies at 11.54 eV, where that polarisation's ε₁ rises through zero and ε₂, with the free electrons' part, is 1.5.", "For light polarised across c, the ε₂ of the transitions between bands is already over 1 at 0.3 eV, the lowest energy that is looked at, so no onset is given. A clear window, in which it stays under 1 just above the plasmon, is looked for only where the plasmon lies under 5 eV.", "At 633 nm, depending on the polarisation, it reflects 63% across c and 65% along c, a contrast of 3 points by the unrounded values.", "The absorption of a small sphere of it in water has no strong, clear peak between 0.5 and 5 eV, but rises to 63 μm² per μm³ by 5 eV. The sphere's plasmon needs ε₁ near −3.5 and a small ε₂.", "From 0.3 eV, the lowest energy that is looked at, to 0.53 eV, ε₁ is negative for one polarisation and positive for another, and that is the widest of several such stretches. But to count as hyperbolic it has to be larger in size than ε₂ in both, and no such range is 0.05 eV wide. Within that stretch it comes nearest at 0.32 eV, where ε is −45 + 143i across c and 39 + 152i along c.", "The remaining notes are on the crystal's structure and ground state.", "DFT often gives a metal weak moments that the real one lacks, so this one's may not be real."]}, "run_times": {"this_property": ["r²SCAN single point with independent-particle optics (12 atoms, 784 k-points, 108 empty bands, spin-polarised): 13 min on 16 vCPUs (AMD EPYC)."]}}